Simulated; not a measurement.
{"formula": "FrCrF5", "space_group": "Pnma", "property": "magnetic ground state among collinear orders", "method": {"name": "r²SCAN+U (U = 1 eV on Cr)", "program": "dft", "known_error": "On oxides and halides with a U in our tests, it told rightly whether a magnet has a net moment or is an antiferromagnet in 158 of 184, missed measured ordered moments by 0.3 μB on average, and gave an order to 10 of 11 that really have none."}, "notes": ["The moments are spins alone, and a site's is that within a sphere whose radius is about 0.4 of its atom's shortest bond.", "The values with spin–orbit coupling rest on a further run, with no atom moved and the spins started along c. All the others leave it out.", "Nearly all the compounds of Fr from which the hull is built are copies of like elements' compounds, so a missing competing phase is likelier than usual.", "In our tests on five chlorides and bromides, the gap in r²SCAN with a U was up to 1.5 eV too narrow. We have tested no fluoride, whose gap may be several eV too narrow."], "caution": "Some of these results are doubtful; see the notes after them.", "values": {"magnetic_order": "antiferromagnetic", "kind_of_order_is_decided_in_this_method": true, "net_moment_μB_per_formula_unit": 0.0, "site_moments_μB": {"Cr": [1.61, -1.61]}, "with_spin_orbit": {"sizes_of_spin_moments_μB": {"Cr": 1.61}}, "without_it_on_the_same_k_points": {"sizes_of_spin_moments_μB": {"Cr": 1.61}}, "list_of_orders": [{"order": "spins opposed in all of the Cr–Cr pairs at 3.91 Å and all at 5.58 Å", "energy_meV_per_magnetic_atom": -6.9}, {"order": "the ground state's order (spins opposed in all of the Cr–Cr pairs at 3.91 Å and none at 5.58 Å)", "energy_meV_per_magnetic_atom": -6.9}, {"order": "spins opposed in all of the Cr–Cr pairs at 3.91 Å and half at 5.58 Å", "energy_meV_per_magnetic_atom": -6.8}, {"order": "spins opposed in half of the Cr–Cr pairs at 3.91 Å and all at 5.58 Å", "energy_meV_per_magnetic_atom": -3.6}, {"order": "parallel spins", "energy_meV_per_magnetic_atom": 0}]}, "structure": {"cell": {"a": 10.738, "b": 5.741, "c": 8.103}, "sites": [["Fr", "4c", 0.1873, 0.25, 0.3587], ["Cr", "4c", 0.0403, 0.25, 0.8455], ["F", "4a", 0, 0, 0], ["F", "4c", 0.1867, 0.25, 0.9486], ["F", "4c", 0.377, 0.25, 0.6933], ["F", "8d", 0.0779, 0.0304, 0.6985]], "relaxed_in": "r²SCAN+U (U = 1 eV on Cr)", "starting_structure": "a guess, made by putting other elements into another crystal's structure, with its cell estimated from like compounds, by learned potentials and a fit to DFT's volumes"}, "ground_state": {"method": "r²SCAN+U", "program": "dft", "energy_above_hull_meV_per_atom": 0}, "notes_on_the_results": {"notes": ["By their coarse meshes of k-points, the list's energies can be several meV off.", "The crystal's relaxation began in space group Pmc2_1 with 28 atoms in the primitive cell, and ended within 0.03 Å of the higher symmetry of space group Pnma.", "Spins are opposed in all of the Cr–Cr pairs at 3.91 Å and in none at 5.59 Å. The spins form alternating (010) layers, 2.9 Å apart. The pairs that F bridges at over 140° are Cr–F–Cr at 3.91 Å (180°), all opposed.", "This is the lowest state found from 11 collinear starts. The list's distances and energies, per Cr, are from rougher runs with fewer k-points, on the structure relaxed from parallel spins. With the two compared states relaxed and with the full k-points, this state lies 6.9 meV per Cr below parallel spins. The list leaves out further states, from −3.5 up.", "The electrons with a U may settle in several states, and this is the lowest that a search found in this cell."]}}